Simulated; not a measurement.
{"formula": "KGaSb4", "space_group": "Pnma", "property": "band gap", "method": {"name": "HSE06, without phonons or spin–orbit coupling, but for the values that name the coupling", "program": "dft", "known_error": "In our tests on 27 semiconductors to which it gave under 1 eV, HSE06 missed the measured gap by 0.2 eV on average."}, "notes": ["The change that spin–orbit coupling makes to the gap is from HSE06 made self-consistent with it.", "In our tests on 16 gaps under 4 eV, HSE06 with the coupling was 0.2 eV narrower than measured on average, and it can be 1 eV narrower in an ionic crystal."], "structure": {"cell": {"a": 10.384, "b": 4.218, "c": 17.774}, "sites": [["K", "4c", 0.1835, 0.25, 0.0664], ["Ga", "4c", 0.3127, 0.25, 0.8698], ["Sb", "4c", 0.0317, 0.25, 0.5513], ["Sb", "4c", 0.3349, 0.25, 0.4], ["Sb", "4c", 0.382, 0.25, 0.7258], ["Sb", "4c", 0.4349, 0.25, 0.2514]], "relaxed_in": "r²SCAN+rVV10", "starting_structure": "a calculated one from the Materials Project"}, "values": {"band_gap_eV": 0.76, "gap_type": "direct", "valence_top_at": "Γ", "conduction_bottom_at": "Γ", "least_direct_gap_eV": 0.76, "band_gap_with_spin_orbit_eV": 0.67, "least_direct_gap_with_spin_orbit_eV": 0.67}, "ground_state": {"method": "r²SCAN+rVV10", "program": "dft", "energy_above_hull_meV_per_atom": 0, "band_gap_eV": 0.55, "band_gap_with_spin_orbit_eV": 0.48, "magnetic_order": "none"}, "run_times": {"this_property": ["HSE06 single point with band energies (24 atoms, 18 k-points, bands at 5 k-points): 62 s on 32 vCPUs (AMD EPYC).", "HSE06 single point (24 atoms, 6 k-points): 22 s on 16 vCPUs (Intel Xeon).", "HSE06+SOC single point (24 atoms, 6 k-points): 81 s on 32 vCPUs (AMD EPYC).", "Together these used 82 vCPU-minutes."]}}